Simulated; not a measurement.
{"formula": "Ti4AgGaC2", "space_group": "P6_3/mmc", "property": "magnetic moments under pressure", "method": {"name": "r²SCAN, from cells of slightly less and more volume with the shape and atoms relaxed, at 0 K", "program": "dft", "known_error": "In our tests of r²SCAN on three strongly magnetic metals, the net moment's fall with pressure was within 12% of the measured one in two of them, but three times too small in YFe₂, and in 29 crystals whose d ln m/d ln V was 1 or more, another meta-GGA found no magnetic order in half, and typically differed by a factor of two in the rest."}, "caution": "Some of these results are doubtful; see the notes after them.", "values": {"log_moment_slope_with_log_volume": 2.81, "hydrostatic_bulk_modulus_GPa": 140}, "structure": {"cell": {"a": 3.054, "c": 27.463}, "sites": [["Ti", "4e", 0, 0, 0.1699], ["Ti", "4f", "1/3", "2/3", 0.0862], ["Ag", "2a", 0, 0, 0], ["Ga", "2c", "1/3", "2/3", 0.25], ["C", "4f", "1/3", "2/3", 0.6279]], "relaxed_in": "r²SCAN", "starting_structure": "a calculated one, made by putting other elements into a structure from the Materials Project or the Crystallography Open Database and relaxing it with the learned potential PET-OMat"}, "ground_state": {"method": "r²SCAN", "program": "dft", "energy_above_hull_meV_per_atom": 49, "magnetic_order": "ferromagnetic", "kind_of_order_is_decided_in_this_method": false}, "notes_on_the_results": {"notes": ["With 2% less and more volume (steps of 0.02 in ln V), and the shape and atoms relaxed, in the same magnetic order, the pressure changes by +2.94 and −2.66 GPa, which is a bulk modulus of 140 GPa. Each 1% of volume changes a by 0.30% and c by 0.39%.", "The integral of the spin density's size, which is 0.08 μB per atom, changes by −5.37% when squeezed and by +5.87% when stretched, so d ln m/d ln V is 2.81. The net moment changes by −0.028 and +0.029 μB per formula unit.", "Its elastic constants didn't settle whether the structure is mechanically stable, and these results are for it with its symmetry kept.", "The remaining notes are on the crystal's structure and ground state.", "The magnetic order is undecided, since a rougher run with opposed spins, which are slight within the atomic spheres, ended near or below parallel spins and wasn't followed up. DFT often gives a metal weak moments that the real one lacks, so this one's may not be real."]}, "run_times": {"this_property": ["r²SCAN relaxation in a fixed cell, 5 runs (16 atoms, 512 k-points, spin-polarised): from 26 s (3 steps) to 46 s (2 steps) on 16 vCPUs, summing to 3.0 min."]}}